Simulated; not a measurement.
{"material": "amorphous Hf₅₇W₃₈La₅ oxide", "nominal_atomic_percent": {"Hf": 16.99, "La": 1.49, "O": 70.19, "W": 11.33}, "how_its_cells_were_made": "The learned potential PET-MAD-S 1.6 cooled 6 melts of about 100 atoms (starting temperature 4300 to 4500 K) at 94 to 99 K/ps, with its pressure corrected to DFT's, to 45% of their starting temperature, and then to 300 K in a few ps. VASP, in r²SCAN+rVV10 without spin, then relaxed each glass's atoms and volume at 0 K. Springs kept the hot anions from pairing. So fast a quench leaves more disorder than a real glass has, and the composition may really crystallise or unmix.", "cell": "Number 5 of 6. One cell's values scatter about the glass's.", "atoms_in_the_cell": {"Hf": 17, "La": 2, "O": 70, "W": 11}, "structure": {"method": "A learned potential's quench, last relaxed in r²SCAN+rVV10 by our DFT code.", "cubic_cell_side_angstrom": 11.47, "positions_angstrom": {"Hf": [[5.26, 0.18, 4.31], [6.93, 9.71, 2.36], [3.54, 2.8, 3.33], [6.15, 2.97, 1.5], [9.54, 8.34, 1.55], [7.41, 11.22, 10.98], [10.06, 7.45, 6.57], [1.38, 0.75, 4.46], [3.85, 9.06, 2.64], [7.37, 1.47, 7.16], [8.17, 6.08, 3.42], [0.57, 9.23, 4.0], [1.57, 8.89, 9.02], [3.14, 8.96, 5.84], [5.28, 6.15, 1.5], [0.94, 10.33, 0.82], [5.81, 2.52, 9.74]], "La": [[8.25, 4.78, 7.15], [10.79, 4.38, 1.24]], "O": [[10.88, 10.94, 4.66], [7.54, 0.18, 1.59], [7.09, 5.0, 1.65], [8.31, 2.62, 5.68], [5.54, 8.22, 1.96], [5.95, 0.77, 6.06], [4.55, 9.84, 7.27], [9.0, 1.06, 11.31], [9.8, 4.14, 3.67], [10.64, 0.83, 8.96], [3.9, 7.0, 5.51], [1.58, 2.52, 3.55], [1.77, 0.47, 11.35], [8.96, 10.34, 9.79], [4.67, 0.78, 8.91], [1.65, 2.1, 9.17], [4.53, 9.73, 4.54], [2.37, 8.45, 3.94], [5.09, 10.69, 2.33], [6.55, 6.81, 11.44], [6.38, 3.05, 7.9], [9.15, 2.64, 8.02], [5.92, 6.31, 3.66], [3.29, 9.81, 9.87], [10.23, 5.76, 7.4], [11.19, 8.64, 8.13], [9.02, 9.07, 5.52], [8.76, 0.11, 6.39], [3.95, 4.18, 4.81], [7.97, 8.0, 2.89], [3.4, 1.02, 4.47], [1.79, 7.42, 10.4], [7.89, 3.28, 10.27], [6.11, 10.03, 9.84], [8.68, 6.4, 5.3], [6.0, 5.48, 6.42], [8.1, 2.61, 2.06], [0.16, 9.6, 10.45], [10.53, 3.23, 10.45], [3.82, 6.02, 11.45], [2.51, 8.94, 0.99], [9.76, 7.84, 11.03], [5.86, 4.14, 11.13], [3.46, 6.97, 2.23], [5.51, 1.92, 3.17], [7.87, 9.44, 0.59], [6.13, 1.47, 11.46], [9.05, 1.08, 3.75], [7.42, 0.96, 9.19], [7.16, 4.16, 4.04], [11.45, 8.77, 2.06], [2.38, 8.14, 7.46], [1.37, 3.41, 0.23], [9.2, 10.23, 2.84], [4.62, 4.22, 2.15], [3.83, 2.81, 10.26], [9.12, 5.3, 11.32], [10.59, 1.93, 1.83], [7.37, 5.69, 9.15], [10.48, 10.92, 0.94], [1.39, 10.98, 2.75], [9.75, 6.43, 2.19], [8.84, 8.05, 8.34], [3.43, 2.02, 1.35], [7.18, 10.67, 4.23], [0.77, 1.46, 6.41], [1.58, 10.89, 8.24], [1.11, 5.96, 1.18], [11.43, 7.87, 5.22], [1.79, 10.39, 5.43]], "W": [[7.4, 5.32, 10.86], [8.5, 2.97, 3.9], [9.31, 2.22, 9.78], [2.42, 6.96, 0.59], [9.88, 8.87, 9.55], [9.39, 0.61, 1.81], [4.95, 5.67, 5.06], [4.65, 10.48, 8.92], [9.01, 10.69, 4.87], [0.77, 0.98, 8.15], [2.51, 2.16, 11.29]]}}, "density": {"method": "The volume that VASP's r²SCAN+rVV10 gave after the learned potential's quench.", "known_error": "It was 4% from the measured density (root mean square) in 45 oxide glasses and dense films.", "g_per_cm3": 7.1}, "thermal_conductivity": {"method": "Calculated by the harmonic theory of Allen and Feldman, in r²SCAN+rVV10 without spin, by our plane-wave PAW DFT code. That relaxed the cell's atoms again at its volume, to 0.003 eV/Å, and found its force constants by perturbation theory, at 500 eV and Γ. They were interpolated to 4×4×4 wavevectors, with the long-ranged forces of the Born charges. A mode's diffusivity sums its couplings to the others by the heat flux, and we gave that sum's delta function a Gaussian's standard deviation of 1.1 meV, which is four spacings of the lower half of the modes. The modes have Bose–Einstein statistics, and the structure is frozen at every temperature. Anharmonicity, the long free paths of sound waves, any electrons' heat and a film's interfaces are left out.", "known_error": "It usually reads low, and it failed its check on films. For about 55 bulk oxide glasses at room temperature, it gave a median 0.8 of the measured value, and 0.65 to 1.1 for eight in ten. About a quarter of those were measured as diffusivities, which we multiplied by our own heat capacities. For 19 oxide and nitride films the median was 0.8 too, but that range was 0.5 to 1.6, and it predicted the changes between one laboratory's films no better than assuming none. In–Zn and In–Ga–Zn oxides read 0.45 to 0.75, and no oxide of Hf or Zr could be checked. Other temperatures are nearly unchecked, and the cold values can be much lower still, as Si₃N₄'s was at 100 K.", "at_300_k_w_per_m_k": 0.547, "along_x_y_and_z_at_300_k_w_per_m_k": [0.551, 0.541, 0.547], "by_temperature_w_per_m_k": {"100 K": 0.298, "150 K": 0.389, "200 K": 0.457, "250 K": 0.508, "300 K": 0.547, "400 K": 0.598, "500 K": 0.628, "600 K": 0.647}}, "dielectric_response": {"method": "Perturbation theory in r²SCAN+rVV10 by our DFT code, on a shifted 2×2×2 mesh, with the ions' part from the harmonic modes at Γ. One soft mode can dominate that part in a cell.", "known_error": "These weren't themselves checked against measurements. In 356 oxide cells both constants were a median 2% above those of a method in VASP, whose static constant erred by about 25% against measured oxides. That one was 1.6 to 1.8 times too high for five of nine films with much La or Zr, and only 0.4 to 0.6 of the four highest measured constants, those of Nb₂O₅, SrTa₂O₆, LaLuO₃ and a bismuth borate.", "electronic_dielectric_constant": 3.77, "static_dielectric_constant": 13.7, "mean_born_charges_e": {"Hf": 5.07, "La": 4.8, "O": -2.18, "W": 5.18}}, "run_times": ["r²SCAN+rVV10 relaxation, perturbation theory with a field and Allen–Feldman sums in our DFT code (100 atoms): 1,023 s on 16 vCPUs (AMD EPYC)."]}